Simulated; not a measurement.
{"formula": "HoNi2Ge2", "space_group": "I4/mmm", "property": "surface energy and work function", "of": {"face": "(1 0 3)", "termination": "Ni, with Ge at 0.34 Å beneath it as cut"}, "method": {"name": "r²SCAN on a slab", "program": "our DFT code", "known_error": "In our r²SCAN tests, work functions were 0.2 eV too low on average and up to 0.7 (37 faces of 16 crystals), and five elements' mean surface energies within 21% of measurement; compounds' are untested."}, "notes": ["The slab has no spin, so any moment that Ni would take up at the face is left out.", "The surface stress is rough: in our test on one face of a metal, it went from 0.8 to 1.9 N/m with the mesh and the thickness.", "The slab is bare and stoichiometric. A learned potential (PET-OMat) chose its cut and starting positions, from which r²SCAN relaxed it. A reconstruction may have been missed, and no other thickness was tried.", "The remaining notes are on the crystal's structure and ground state.", "Ho is calculated as trivalent, with its 4f electrons held in the core, so their moment and levels are left out. Its PAW file is pslibrary's, regenerated with an added f projector that was set by agreement with VASP."], "values": {"surface_energy_J_per_m2": 1.22, "work_function_eV": 4.27, "tensile_surface_stress_averaged_over_directions_N_per_m": 1.2, "outer_atoms_move_out_from_slab_middle_A": {"Ni": -0.45}}, "structure": {"cell": {"a": 4.025, "c": 9.697}, "sites": [["Ho", "2a", 0, 0, 0], ["Ni", "4d", 0, 0.5, 0.25], ["Ge", "4e", 0, 0, 0.3712]], "relaxed_in": "r²SCAN", "starting_structure": "a calculated one from the Materials Project", "slab": {"atoms": 30, "thickness_A": 15.1, "surface_cell": {"a": 4.03, "b": 8.0, "gamma": 104.6}}}, "ground_state": {"method": "r²SCAN", "program": "our DFT code", "energy_above_hull_meV_per_atom": 0, "magnetic_order_without_4f_moments": "none"}, "notes_on_the_results": {"notes": ["The cut breaks 19.3 Ho–Ni (3.15 Å), 12.8 Ho–Ge (3.11 Å), 6.4 Ni–Ge (2.33 Å), 6.4 Ni–Ni (2.85 Å) and 3.2 Ge–Ge (2.50 Å) bonds per nm², for the two new faces together."]}, "run_times": {"this_property": ["The learned potential PET-OMat, first guess at the structure, which DFT may not use (5 atoms): 7 s on 4 vCPUs (AMD EPYC).", "The learned potential PET-OMat, screening and relaxations of candidate slabs, 3 runs (at most 112 atoms): from 41 s (1 face) to 3.2 min (13 faces) on 16 vCPUs (AMD EPYC), summing to 4.6 min.", "Our DFT code, r²SCAN relaxation in a fixed cell, 4 runs (cell with vacuum): from 17 s (15 atoms, 81 k-points, 4 steps) to 93 s (40 atoms, 36 k-points, 6 steps) on 16 vCPUs (AMD EPYC), summing to 3.6 min.", "Our DFT code, r²SCAN single point, 4 runs: from 26 s (10 atoms, 1,512 k-points) to 1.9 min (40 atoms, 84 k-points, cell with vacuum) on 16 vCPUs (AMD EPYC), summing to 5.0 min.", "Our DFT code, r²SCAN single point, 4 runs: from 14 s (5 atoms, 14×14×14 k-mesh) to 62 s (5 atoms, 2,548 k-points) on 4 vCPUs (AMD EPYC), summing to 3.1 min.", "Together these used 3.7 vCPU-hours.", "These runs were for 4 cuts of its faces together."]}}